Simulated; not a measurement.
{"formula": "ZrO2", "space_group": "Pbca", "property": "surface energy and band edges", "of": {"face": "(0 0 1)", "termination": "O, with Zr at 1.08 Å beneath it as cut"}, "method": {"name": "r²SCAN on a slab, with HSE06 for the band edges that are marked so", "program": "dft", "known_error": "In our tests on ten faces, ionisation energies were on average 0.4 eV off in HSE06 and 0.8 in r²SCAN, and up to 1.1 and 1.7 too low (MgO), and seven faces' affinities 0.3 and 0.4 eV off on average, and up to 0.9 and 1.2; the surface energy is untested."}, "notes": ["The band edges are the crystal's own, and leave out the face's states in the gap.", "The cut breaks 14.4 Zr–O (2.07 Å) bonds per nm², for the two new faces together.", "The slab is bare and stoichiometric. A learned potential (PET-OMat) chose its cut and starting positions, from which r²SCAN relaxed it, with its middle held. A reconstruction may have been missed.", "The remaining notes are on the crystal's structure and ground state.", "A crystal with this formula and space group has been made, but this one began from another, predicted structure, and needn't have the same arrangement of atoms.", "The gap in r²SCAN is typically 20 to 30% too narrow, by our tests."], "caution": "Some of these results are doubtful; see the notes after them.", "structure": {"cell": {"a": 5.206, "b": 5.327, "c": 10.224}, "sites": [["Zr", "8c", 0.0413, 0.1583, 0.1381], ["O", "8c", 0.1721, 0.6636, 0.5322], ["O", "8c", 0.2481, 0.5877, 0.7751]], "relaxed_in": "r²SCAN", "starting_structure": "a calculated one from the Alexandria database", "slab": {"atoms": 72, "thickness_A": 30.7, "surface_cell": {"a": 5.21, "b": 5.33, "gamma": 90.0}}}, "values": {"surface_energy_J_per_m2": 1.67, "ionisation_energy_eV": 7.67, "electron_affinity_eV": 3.56, "ionisation_energy_hse06_eV": 8.42, "electron_affinity_hse06_eV": 3.25, "gap_at_face_eV": 3.99, "filled_surface_states_above_valence_top_eV": 0.12, "tensile_surface_stress_averaged_over_directions_N_per_m": -0.2, "outer_atoms_move_out_from_slab_middle_A": {"O": -0.1}}, "measured": ["Measured on ZrO2 (phase not stated): electron affinity 2.5 eV.", "Measured on ZrO2 (phase not stated): electron affinity 2.4 eV.", "Measured on ZrO2 (phase not stated): electron affinity 2.07 eV.", "Measured on ZrO2 (amorphous): mean surface energy 0.5 J/m² (surface in air, drop solution calorimetry).", "Measured on ZrO2 (monoclinic, P21/c): mean surface energy 1.9 J/m² (surface enthalpy, derived from experimental data).", "Measured on ZrO2 (monoclinic, P21/c): mean surface energy 2.9 J/m² (surface enthalpy, hydrated surface, averaged over facets, calorimetry on nanoparticles)."], "ground_state": {"method": "r²SCAN", "program": "dft", "energy_above_hull_meV_per_atom": 9, "magnetic_order": "none"}, "notes_on_the_results": {"notes": ["Relaxing moves O atoms by up to 1.0 Å, so the values are of a face that has rearranged, and may no longer end as it was cut.", "The remaining notes are on the crystal's structure and ground state.", "The crystal lies 9 meV per atom above another structure of this formula, a measured one (COD 2300296) in space group P2_1/c."]}, "run_times": {"this_property": ["The learned potential PET-OMat, first guess at the structure, which DFT may not use (24 atoms): 8 s on 4 vCPUs (AMD EPYC).", "The learned potential PET-OMat, screening and relaxations of candidate slabs, 4 runs: from 86 s (at most 128 atoms, 1 face) to 6.0 min (at most 200 atoms, 2 faces) on 16 vCPUs, summing to 14 min.", "r²SCAN relaxation in a fixed cell, 6 runs (cell with vacuum): from 28 s (48 atoms, 16 k-points, 7 steps) to 2.7 min (144 atoms, 6 k-points, 5 steps) on 16 vCPUs (Intel Xeon), summing to 7.7 min.", "r²SCAN single point, 8 runs (cell with vacuum): from 15 s (48 atoms, 16 k-points) to 67 s (144 atoms, 6 k-points) on 16 vCPUs, summing to 5.7 min.", "r²SCAN single point, 4 runs: from 16 s to 44 s (both of those: 24 atoms, 48 k-points) on 4 vCPUs (Intel Xeon), summing to 1.9 min.", "r²SCAN single point with band energies, 3 runs (cell with vacuum): from 76 s (72 atoms, 16 k-points, bands at 28 k-points) to 2.7 min (120 atoms, 8 k-points, bands at 22 k-points) on 16 vCPUs (Intel Xeon), summing to 6.3 min.", "r²SCAN single point with band energies, 2 runs (24 atoms, bands at 1 k-point): 11 s (18 k-points) and 15 s (24 k-points) on 4 vCPUs (Intel Xeon).", "HSE06 single point, 4 runs: from 25 s (24 atoms, 18 k-points) to 4.5 min (72 atoms, 6 k-points, cell with vacuum) on 16 vCPUs (Intel Xeon), summing to 7.7 min.", "Together these used 11 vCPU-hours.", "These runs were for 3 cuts of its faces together."]}}